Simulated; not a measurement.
{"formula": "CaYMn2O6", "space_group": "Pmc2_1", "property": "electric field gradients and quadrupole couplings", "method": {"name": "r²SCAN+U (U = 1.7 eV on Mn)", "program": "dft", "known_error": "In our tests on 74 crystals, none a known magnet or with a U, 83 quadrupole couplings lay typically 10% from the measured ones, but small ones can be far off, and in four salts with nearly degenerate d orbitals Fe's Mössbauer splittings were mostly 1.6 to 3 times too large."}, "notes": ["The gradients are for atoms at rest. Vzz is the tensor's principal value of largest size. A coupling is the size of eQVzz/h, for the isotope's tabulated quadrupole moment Q (Stone, IAEA, INDC(NDS)-0833, 2021). A site's number counts its element's sites in the structure's order.", "The gradients are those of the magnetic state, whose order, uneven filling of the orbitals or slight distortion can give a site a gradient or an asymmetry that the structure's symmetry forbids. Where it makes a site's atoms differ, the largest is given. An NQR line leaves out the hyperfine field of that order, which would split it.", "The remaining notes are on the crystal's structure and ground state.", "r²SCAN+U can choose the wrong magnetic order, or give one to a crystal that really has none."], "caution": "Some of these results are doubtful; see the notes after them.", "structure": {"cell": {"a": 7.507, "b": 5.287, "c": 5.452}, "sites": [["Ca", "2a", 0, 0.2393, 0], ["Y", "2b", 0.5, 0.2626, 0.1098], ["Mn", "4c", 0.2469, 0.2469, 0.5511], ["O", "2a", 0, 0.3301, 0.5741], ["O", "2b", 0.5, 0.1592, 0.5253], ["O", "4c", 0.2154, 0.0517, 0.2497], ["O", "4c", 0.3035, 0.4579, 0.8424]], "relaxed_in": "r²SCAN+U (U = 1.7 eV on Mn)", "starting_structure": "a guess, made by putting other elements into another crystal's structure, and relaxing or resizing it with learned potentials"}, "values": {"sites": {"Ca": {"Vzz_1e21_V_per_m2": -2.55, "asymmetry": 0.26, "isotope": "43Ca", "quadrupole_coupling_size_MHz": 2.51, "highest_NQR_line_MHz": 0.535}, "Y": {"Vzz_1e21_V_per_m2": -5.29, "asymmetry": 0.6}, "Mn": {"Vzz_1e21_V_per_m2": -0.39, "asymmetry": 0.33, "Vzz_axis": "at 42° to its shortest bond (to O)", "isotope": "55Mn", "quadrupole_coupling_size_MHz": 3.1, "highest_NQR_line_MHz": 0.911}, "O1": {"Vzz_1e21_V_per_m2": 9.87, "asymmetry": 0.18, "isotope": "17O", "quadrupole_coupling_size_MHz": 6.11, "highest_NQR_line_MHz": 1.82}, "O2": {"Vzz_1e21_V_per_m2": 7.92, "asymmetry": 0.12, "isotope": "17O", "quadrupole_coupling_size_MHz": 4.9, "highest_NQR_line_MHz": 1.47}, "O3": {"Vzz_1e21_V_per_m2": 9.82, "asymmetry": 0.19, "isotope": "17O", "quadrupole_coupling_size_MHz": 6.08, "highest_NQR_line_MHz": 1.81}, "O4": {"Vzz_1e21_V_per_m2": 8.26, "asymmetry": 0.06, "isotope": "17O", "quadrupole_coupling_size_MHz": 5.12, "highest_NQR_line_MHz": 1.53}}}, "ground_state": {"method": "r²SCAN+U", "program": "dft", "energy_above_hull_meV_per_atom": 0, "magnetic_order": "ferromagnetic"}, "notes_on_the_results": {"notes": ["At Mn, a coarser mesh of k-points changes the gradient by 14%.", "By Löwdin's projections, Mn's d orbitals hold 5.01 electrons, and dxy + dx²−y² − (dxz + dyz)/2 − dz² is 0.00, with z along the axis of Vzz. These counts move charge from anions to cations, so they compare only between sites with like neighbours, and to about 0.03 electron. A positive imbalance makes Vzz more positive, but uneven p orbitals, which aren't counted, often outweigh it.", "At Ca, Y, O1, O2, O3 and O4, a coarser mesh of k-points may change the gradient by up to a quarter, or by 0.04 × 10²¹ V/m² where it is small.", "The remaining notes are on the crystal's structure and ground state.", "The electrons with a U may settle in several states, and this is the lowest that a search found in this cell.", "The crystal comes out as a metal with its U, which suits insulators: a U favours moments, and an order of charges or orbitals that would open a gap can be missed."]}, "run_times": {"this_property": ["r²SCAN+U single point with electric field gradients, 2 runs (20 atoms, spin-polarised): 61 s (420 k-points) and 1.7 min (864 k-points) on 16 vCPUs (AMD EPYC).", "r²SCAN+U single point (20 atoms, 400 k-points, spin-polarised): 76 s on 16 vCPUs (AMD EPYC).", "Together these used 64 vCPU-minutes."]}}